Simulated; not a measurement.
{"step": "Ti(CH2)Cl3* → TiCl3* + CH2*", "face": "C49-TiSi₂(021)", "about": "Part of a network of reactions for the thermal atomic layer deposition of TiSi2 on itself. The slab was cut from the crystal at rev-vdW-DF2's lattice (a = 3.537, b = 13.585, c = 3.572 Å), and is 8.6 Å thick, with its lowest 56% of atoms held and Si outermost. In rev-vdW-DF2 it had the lowest surface energy, by only 0.1%, of 34 endings of 9 low-index faces that aren't polar, each in its smallest cell, at chemical potentials midway between those of the film's equilibria with its two neighbouring solids. In rev-vdW-DF2's tests of this slab with Cl, CO and an adatom, a finer k-mesh than the energies' moved an energy of adsorption by up to 0.010 eV (0.7%), a wider cell (where the site was the same) by 0.01 eV (0.8%), and more held layers by 0.04 eV (3.3%), where the percentages are of those energies' mean size. By rev-vdW-DF2's static energies this ending would take up more Si even at the film's Si-poor limit, so a lone fragment here binds to a face that would probably be partly covered. The solid TiSi2 of a cycle's reactions is the usual form, against which this one's static energy is -0.015 eV an atom in rev-vdW-DF2. The film is taken to be this form of the crystal, though it may grow in another, or be amorphous.", "method": "Plane-wave PAW DFT in our DFT code. rev-vdW-DF2 made the structures and vibrations, from starts that learned potentials proposed, and r²SCAN+rVV10, optB88-vdW and RPBE are single points on those structures. optB88-vdW is close kin to rev-vdW-DF2, so their agreement shows little, and RPBE has no dispersion, so it binds large fragments too weakly. A star marks what is adsorbed. Each fragment is alone in its cell on a clean face, where a film that grows is crowded and rough. Energies are electronic, with no zero-point energy unless they say so. The slab is Ti30Si60, with its lowest 50 atoms held, in a cell of 1.36 nm² by 25 Å, with a dipole correction. Its k-mesh is 2×2 shifted for structures and 3×3 for energies, which are extrapolated from a Gaussian smearing of 0.2 eV. Each energy had a search for lower electronic states. rev-vdW-DF2's also tested for a magnet, and the other methods have spin only where it found one. Wavenumbers are with the slab held still, so by the reduced mass the stretch of a bond to one of its atoms is too low, by up to about half where that atom is much the lighter. Reactants and products are each at their lowest found, and apart, from runs that aren't among those timed here. Atoms count as bonded within 1.22 times the sum of their covalent radii plus 0.1 Å, and hollows of different stacking aren't told apart.", "search": "The learned potential PET-MAD began 18 scans and 40 guesses with the bonds half made, and refined the lowest, which it also tried at 24 other places. Another learned potential climbed from 32 copies of the lowest tops. DFT tried 4 of the lowest paths, and a lower one may exist. Moves between sites and conformers are taken to be faster than the step. One calculator jumped between all these structures, which is the likely cause of any warning on its trajectory's energy.", "known_errors": ["Against 15 barriers of small molecules on Ru, Rh, Ir and NiAl, derived from measurements (three are those of functionals that match molecular beams, one of them RPBE), the mean absolute error was 0.41 eV (46% of the mean size) in rev-vdW-DF2, 0.50 (55%) in r²SCAN+rVV10, 0.35 (39%) in optB88-vdW and 0.16 (18%) in RPBE. On average rev-vdW-DF2 put the 7 from the gas 0.56 eV (77%) too low, the 5 splittings on the surface 0.29 eV (31%) too low and the 3 recombinations 0.28 eV (22%) too high. In rev-vdW-DF2, 29 differences between them of over 0.2 eV (0.87 on average) were 58% off, and 86% had the right sign. So rev-vdW-DF2 missed our pass mark (0.2 eV and 25%, with differences under 50% off and 85% right in sign). RPBE met it. Trends between faces are barely tested. No measured case had a halogen, a precursor or a large ligand, or was on Mo or a silicide.", "In all 26 whole reactions that were checked against tabulated enthalpies (of metal halides, carbonyls and RuO₄), all four methods put the way from the gaseous precursor to the film too far uphill, by a mean 1.6 to 1.9 eV a molecule (47% to 57% of the mean size). Their spread doesn't show this error, and how it's shared among the steps is unknown.", "A random 162 steps were searched again on PET-MAD alone, about three times as hard and from another seed. In rev-vdW-DF2 its top was over 0.1 eV lower (about 14% of a typical barrier) in 24, and that much higher in 11. Only 10 of the lower ones were converged saddles that lead to the products, and those were at most 0.5 eV lower.", "As a test of the program alone, VASP made r²SCAN+rVV10 single points on the same structures for 1099 steps of smaller fragments without spin. Its barriers differed from our DFT code's by a mean 0.004 eV (0.6% of their mean size), and by at most 0.03."], "outcome": "The top is a saddle that was converged on DFT's forces, with a negative curvature along its mode. DFT relaxations from its two sides gave the structures before and after it. Those could stop at 0.05 eV/Å, so either may be a shelf and no true minimum.", "top_above_the_reactants_eV": {"rev-vdW-DF2": 0.46, "r²SCAN+rVV10": 0.41, "optB88-vdW": 0.4, "RPBE": 0.29, "range": "0.17 eV, 44% of their mean size (0.06 eV without RPBE)"}, "reaction_energy_eV": {"rev-vdW-DF2": -0.36, "r²SCAN+rVV10": -0.44, "optB88-vdW": -0.41, "RPBE": -0.02, "range": "0.42 eV, 137% of their mean size (0.08 eV without RPBE)", "signs": "too near zero to tell"}, "rates": {"about": "By transition-state theory, at kT/h over the highest in free energy of the top and the two sides, with no tunnelling, diffusion or count of equivalent paths. Where two fragments meet, a constant is per site, and is to be multiplied by both coverages. The adsorbate's atoms vibrate harmonically on a rigid slab, with imaginary modes and those under 50 cm⁻¹ raised to that, which understates the entropy of what is loosely bound.", "°C": [200, 300, 400], "forward": {"rev-vdW-DF2_zero_point_change_to_the_top_eV": -0.01, "rev-vdW-DF2_prefactor_over_the_top_at_300_°C_per_s": "3.2e+12", "log10_rate_constant_per_s": {"rev-vdW-DF2": [7.7, 8.5, 9.1], "r²SCAN+rVV10": [8.2, 9.0, 9.5], "optB88-vdW": [8.3, 9.1, 9.6], "RPBE": [9.5, 10.1, 10.4], "range": [1.8, 1.6, 1.3], "range_without_RPBE": [0.6, 0.6, 0.5]}}, "backward": {"rev-vdW-DF2_zero_point_change_to_the_top_eV": -0.02, "rev-vdW-DF2_prefactor_over_the_top_at_300_°C_per_s": "2.9e+13", "log10_rate_constant_per_s": {"rev-vdW-DF2": [4.9, 6.4, 7.5], "r²SCAN+rVV10": [4.6, 6.2, 7.3], "optB88-vdW": [5.1, 6.6, 7.6], "RPBE": [10.5, 11.0, 11.4], "range": [5.9, 4.8, 4.1], "range_without_RPBE": [0.5, 0.4, 0.3]}}}, "in_rev-vdW-DF2": {"apart": {"Ti(CH2)Cl3*": "Ti to 2 Si and 1 Ti; C to 1 Si and 1 Ti; Cl to 1 Ti", "TiCl3*": "Ti to 2 Si and 2 Ti; Cl to 2 Ti (×2)", "CH2*": "C to 1 Si and 1 Ti"}, "along_the_path": {"before": {"eV_against_the_top_on_the_structures_mesh": -0.15, "parting_Ti1–C2_Å": 2.28, "bonded": "Ti to 2 Si; C to 1 Si and 1 Ti"}, "top": {"eV_against_the_top_on_the_structures_mesh": 0.0, "parting_Ti1–C2_Å": 3.02, "bonded": "Ti to 1 Si; C to 1 Si and 1 Ti"}, "after": {"eV_against_the_top_on_the_structures_mesh": -0.34, "parting_Ti1–C2_Å": 4.49, "bonded": "Ti to 2 Si; C to 1 Si and 1 Ti"}}, "at_the_top": {"bonds_to_the_slab_Å": {"Ti1–Si(s)": [2.59], "C2–Si(s)": [1.83], "C2–Ti(s)": [2.23]}, "own_bonds_Å": {"C2–H3": 1.1, "C2–H4": 1.1, "Ti1–Cl5": 2.23, "Ti1–Cl6": 2.21, "Ti1–Cl7": 2.22}, "bader_charge_e": -1.01, "bader_charges_e": {"Ti1": 1.72, "C2": -1.18, "H3": 0.01, "H4": 0.06, "Cl5": -0.56, "Cl6": -0.52, "Cl7": -0.53}, "work_function_eV": {"clean": 4.95, "with_it": 5.28}, "d_band_centre_of_the_bonded_atoms_when_clean_eV": 1.01, "largest_move_of_a_slab_atom_Å": 0.22, "wavenumbers_cm-1": "57i 17 37 63 70 94 107 129 156 185 337 367 404 431 505 603 677 718 1270 2935 3046", "structure_Å": "Ti1 0.00 0.00 2.02; C2 -0.85 2.66 0.86; H3 0.14 2.31 1.20; H4 -1.40 3.19 1.64; Cl5 -2.10 0.02 2.77; Cl6 0.72 -1.99 2.66; Cl7 1.43 1.33 3.07; Si(s) 0.87 -0.49 -0.37; Ti(s) -0.06 3.74 -0.93; Si(s) -1.83 1.65 -0.33"}}, "doubts": ["Some of these results are doubtful; see the notes after them."], "notes_on_the_results": {"doubts": ["TiCl3* moves an atom of the slab by 1.33 Å, so it doesn't simply lie on the face as that was cut."]}, "run_times": ["a search for a fragment's poses with the learned potential PET-MAD (97 atoms): 659 s on 16 vCPUs (AMD EPYC).", "a search for a step's saddles with the learned potential PET-MAD (97 atoms): 1,610 s on 16 vCPUs (AMD EPYC).", "rev-vdW-DF2 search for a saddle and its ends in our DFT code, with the learned potential PET-MAD choosing the steps, 2 runs (97 atoms): 555 to 1,730 s each on 16 vCPUs (AMD EPYC, Intel Xeon).", "rev-vdW-DF2 relaxation of a slab in our DFT code (90 atoms): 52 s on 16 vCPUs (Intel Xeon).", "rev-vdW-DF2 single point on a slab in our DFT code, with a search for lower electronic states, 3 runs (90 to 97 atoms): 31 to 351 s each on 16 vCPUs (AMD EPYC, Intel Xeon).", "r²SCAN+rVV10 single point on a slab in our DFT code, with a search for lower electronic states, 2 runs (90 to 97 atoms): 119 to 170 s each on 16 vCPUs (AMD EPYC).", "optB88-vdW single point on a slab in our DFT code, with a search for lower electronic states, 2 runs (90 to 97 atoms): 33 to 55 s each on 16 vCPUs (AMD EPYC).", "RPBE single point on a slab in our DFT code, with a search for lower electronic states, 2 runs (90 to 97 atoms): 44 to 196 s each on 16 vCPUs (AMD EPYC, Intel Xeon).", "searches for saddles and their ends with a learned potential, and not DFT (97 atoms): 18 s on one shared H100.", "rev-vdW-DF2 force constants of an adsorbate by finite differences in our DFT code, 2 runs (97 atoms): 498 to 967 s each on 16 vCPUs (AMD EPYC, Intel Xeon)."]}